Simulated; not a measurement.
{"formula": "AlTi4N3", "space_group": "P6_3/mmc", "property": "the optical frequencies, with the atoms that move in each", "method": {"name": "lattice dynamics at Γ, starting from the crystal as relaxed in LDA", "program": "our DFT code", "run_in": "LDA", "as_run": ["Our DFT code calculated the vibrations at Γ by perturbation theory in LDA, for the relaxed crystal."], "in_general": "The harmonic frequencies at the zone centre of the primitive cell are calculated in the ground state's own method and magnetic order, for a metal or an insulator. They leave out the longitudinal shift, anharmonicity and the rest of the zone, so they can't show that a crystal is stable. Against 15 or more crystals' measurements, r²SCAN's and HSE06's highest frequency was typically 2 or 3% off, more if soft. Our DFT code gives the force constants, or VASP the forces on displaced atoms, from which our own scripts take them. The scripts impose the crystal's symmetry and the acoustic sum rule, and find the modes."}, "notes": ["Our DFT code calculated the vibrations at Γ by perturbation theory in LDA, for the relaxed crystal."], "structure": {"cell": {"a": 2.939, "c": 23.063}, "sites": [["Al", "2c", "1/3", "2/3", 0.25], ["Ti", "4e", 0, 0, 0.1541], ["Ti", "4f", "1/3", "2/3", 0.0538], ["N", "2a", 0, 0, 0], ["N", "4f", "1/3", "2/3", 0.6056]], "relaxed_in": "LDA", "starting_structure": "a measured one from the Crystallography Open Database"}, "values": {"lowest_optical_vibration_at_Γ_in_cm⁻¹": 70, "highest_vibration_at_Γ_without_the_longitudinal_shift_in_cm⁻¹": 639}, "notes_on_the_results": {"notes": ["Optical vibrations at Γ in cm⁻¹, each with the element that has the largest share of its kinetic energy: 70 (×2, 81% Ti), 103 (×2, 60% Ti), 106 (81% Ti), 148 (×2, 88% Ti), 160 (65% Ti), 164 (×2, 72% Al), 188 (×2, 64% Al), 223 (×2, 96% Ti), 227 (×2, 79% Ti), 229 (88% Ti), 250 (×2, 96% Ti), 250 (×2, 100% Ti), 285 (54% Al), 339 (63% Al), 358 (95% Ti), 387 (62% Ti), 416 (100% Ti), 424 (89% Ti), 527 (×2, 89% N), 527 (×2, 89% N), 593 (82% N), 593 (83% N), 606 (88% N), 607 (87% N), 610 (×2, 88% N), 611 (×2, 88% N), 621 (×2, 88% N), 623 (×2, 88% N), 631 (94% N), 639 (94% N).", "Each element's frequency in cm⁻¹, if one of its atoms moved in every primitive cell, all in step, with the other atoms held, as a root mean square over sites and directions: Al 228, Ti 286 and N 563. That leaves out the forces between an atom and its own copies, the nearest 2.9 Å away, so an atom that moved alone could be far faster. The root mean square of all the frequencies at Γ, with the three acoustic ones as zero, is 407 cm⁻¹."]}, "run_times": {"this_calculation": ["Our DFT code, LDA DFPT Γ-point phonons with their ground state (16 atoms, 867 k-points): 2.3 min on 16 vCPUs (AMD EPYC)."]}}